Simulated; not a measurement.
{"formula": "EuOs4Sb12", "space_group": "Im-3", "property": "sound speeds, the Debye temperature, and rough estimates of the thermal conductivity", "method": {"name": "Christoffel's equation for sound, starting from the crystal as relaxed in PBE+D3", "program": "dft", "run_in": "PBE+D3", "by_quantity": ["Debye temperature, longitudinal speed of sound, transverse speed of sound: PBE+D3, from the elastic constants"], "in_general": "The elastic constants, from strained cells in the ground state's own method, give the speeds and the Debye temperature. Cahill's model gives the conductivity of a glass, and Slack's formula a rough one for the crystal, with no scattering calculated and the anharmonicity guessed from Poisson's ratio. In our test on 51 measured crystals, with r²SCAN's elastic constants, Slack's was typically off by a factor of 2.6, either way. The ground state's own program gives the stresses. Our own scripts fit the elastic constants to them, and apply the published formulas."}, "values": {"longitudinal_sound_speed_of_a_polycrystal_in_km/s": 4.23, "shear_sound_speed_of_a_polycrystal_in_km/s": 2.26, "Debye_mean_of_the_sound_speeds_in_km/s": 2.49, "highest_sound_speed_in_any_direction_in_km/s": 4.61, "lowest_sound_speed_in_any_direction_in_km/s": 1.96, "acoustic_impedance_of_a_polycrystal_in_MRayl": 41.1, "Debye_temperature_from_the_elastic_constants_in_K": 258, "least_lattice_thermal_conductivity_at_300_K_by_Cahill's_model_in_W/(m_K)": 0.56, "lattice_thermal_conductivity_at_300_K_by_Slack's_formula_in_W/(m_K)": null}, "structure": {"cell": {"a": 9.324}, "sites": [["Eu", "2a", 0, 0, 0], ["Os", "8c", 0.25, 0.25, 0.25], ["Sb", "24g", 0, 0.1567, 0.3413]], "relaxed_in": "PBE+D3", "starting_structure": "a calculated one from the Materials Project"}, "notes_on_the_results": {"notes": ["Sound, from the elastic constants by the DFT code's PBE+D3: in a polycrystal 4.23 km/s lengthwise and 2.26 in shear, from a bulk modulus of 108 GPa, a shear modulus of 49.5 GPa and a density of 9.73 g/cm³. Its acoustic impedance is 41.1 MRayl.", "The three waves' speeds in km/s are 4.61, 1.96 and 1.96 along a. Over all directions they range from 1.96 to 4.61.", "Debye temperature: 258 K, from a mean speed of 2.49 km/s, which is over the single crystal's directions and weights the slowest waves most.", "Cahill's model gives 0.56 W/(m K) at 300 K for the conductivity that its lattice would have as a glass, which is roughly the least that it could have.", "In PBE+D3 it is a metal, whose electrons carry and scatter heat, so Slack's estimate is left out."]}, "run_times": {"this_calculation": ["PBE+D3 relaxation in a fixed cell for the elastic constants, 3 runs (17 atoms, 9×9×9 k-mesh, spin-polarised): from 79 s (3 steps) to 11 min (6 steps) on 16 vCPUs (AMD EPYC), summing to 21 min."]}}